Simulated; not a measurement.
{"property": "XPS core-level shifts at a defect", "host": "α-quartz SiO₂", "formula": "SiO2", "space_group": "P3_221", "defect": "an interstitial Pt", "symbol": "Pt_i(+2)", "charge": 2, "series": ["Core-level shifts of the host's atoms around an interstitial guest in α-quartz SiO₂"], "method": "Every value is calculated by DFT, and not measured, in the plane-wave PAW program VASP 6.6.1. The cell has 144 sites, on a lattice from r²SCAN in our DFT code, with one mean-value k-point, a cutoff of 410 eV and the PAW files O, Pt and Si_GW. The start is the lowest state of this charge in an earlier search of many sites, shapes and spins, in r²SCAN and HSE06. Its relaxation is in the meta-GGA r²SCAN, as a closed shell. That state's bonds, charges and core levels are used to choose at most three atoms, within 5.5 Å of the defect. On that structure, r²SCAN, the screened hybrid HSE06 and the GGA PBEsol give each one's binding energy as the difference of two total energies (ΔSCF), without and with a whole core hole. Its electron leaves the cell, the valence electrons relax, and the atoms and the other core electrons are held. The hole has no spin, and there is no spin–orbit coupling. Such an energy holds a constant of the PAW file, so only its shift is given, from a reference in the same supercell. Our own code aligns each cell with the perfect one by its far atoms' core levels, and takes out the potential of a charged defect's images, as Kumagai and Oba's point charges (Phys. Rev. B 89, 195205) in the crystal's calculated static permittivity. Bader charges are from critic2, with the smooth valence density summed in the whole density's basins, so they can differ from all-electron ones. The warm-ups start from neutral atoms' density, which in a charged cell draws a harmless warning from VASP's mixer (BRMIX).", "definitions": "A positive shift is to a higher binding energy. It's that between two peaks of one sample, with one Fermi level, in the limit of few defects. A defect that moves the Fermi level also moves all the peaks together, which isn't counted. A charged defect's own potential is counted, with no screening by free carriers or by a nearby defect of the other sign. The initial-state part is from the Kohn–Sham core level in the ground state, and the screening part is the rest, which is negative where the electrons screen the hole better than at the reference. The final state is the one that an SCF with a closed shell reached, and there are no satellites, widths or intensities. Few atoms lie beside a dilute defect, so a shift doesn't show that its peak could be seen. A small v is a vacancy.", "lab_check": "This method missed its lab check, whose mark was a mean miss of 25%. On 36 shifts of a host's atom with one or two known bonds changed, r²SCAN's mean miss was 0.63 eV, or 56% of the measured shifts' mean size (59% in HSE06 and 52% in PBEsol). Of the 34 that were measured at 0.3 eV or more, it gave 33 the right sign and 1 almost no shift, but it gave the smaller shift of Si–H in silicon the wrong sign. All are lines of O, C, Si, Ge or As, so no metal's line was checked, and none was measured at a lone defect in a bulk crystal. They are of the same bond at a surface, at an interface or in a film, where its strain, screening and charge differ. Our shift was too large in 13 of the 14 where our defect was charged (mostly O–H), and too small in 15 of the 22 where it was neutral. On 6 shifts between two forms of a guest, mostly in heavily doped or implanted samples, r²SCAN's mean miss was 2.55 eV (89%), with every sign right. Most of that miss is from two shifts in SiO₂ between forms of opposite charge, which it made about 2.5 times too large.", "known_error": "In our tests in r²SCAN, a cell about twice as large moved 35 shifts at 16 charged defects by a mean 0.02 eV (1.5% of their mean size) and at most 0.08, and 12 shifts at 6 neutral ones by a mean 0.04 eV (6%) and at most 0.15, at a deep defect in silicon. A cutoff of 600 eV with harder PAW files for the light elements moved 20 shifts by a mean 0.01 eV (0.7%). Like atoms' core levels in the perfect cells differ by up to 0.04 eV, and mostly by under 0.01, so a shift of under 0.1 eV means little. Searching 47 defects again, with three times the random moves, found a state that was over 0.1 eV lower at 5 of their 154 stable charges (3%), all in oxides.", "notes": ["In our tests on a few gas molecules, the frozen core of this PAW file for Si made Si 2p shifts about 10% larger than all-electron ΔSCF's in PySCF with bonds to F or Cl, and about 20% with bonds to O."], "lines": [{"line": "Pt 4f", "atom": "Pt1", "which": "the defect's own Pt", "neighbours_in_r²SCAN": "4 O at 2.00 to 2.20 Å", "Bader_charge_in_r²SCAN_e": 0.91, "against": "the line of Pt_i(0) in the same crystal", "no_value": {"r²SCAN": "With the core hole, the far atoms feel about half of the usual charge or less, by a rough test of ours. So unless a filled defect level is only polarised, the valence band may have given the defect much of an electron, leaving a hole spread over the cell, whose energy this cell can't give."}}, {"line": "O 1s", "atom": "O2", "which": "the O whose bonds the defect changes most, or one of several such, which is on or near a site of its own, 2.0 Å from the nearest part of the defect", "neighbours_in_r²SCAN": "2 Si at 1.69 Å and 1 Pt at 2.00 Å", "Bader_charge_in_r²SCAN_e": -1.43, "against": "the line of O in the perfect crystal", "shift_eV": {"r²SCAN": 3.41, "HSE06": 3.52, "PBEsol": 3.38}, "agreement_between_methods": "The three methods agree on the sign. They span 0.14 eV, or 4% of their mean size.", "parts_in_r²SCAN_eV": {"initial_state": 4.07, "screening": -0.66}, "alignment_and_images_included_in_r²SCAN_eV": 1.56, "reference_sites_in_r²SCAN": [{"neighbours": "2 Si at 1.61 to 1.62 Å", "Bader_charge_e": -1.62}]}, {"line": "Si 2p", "atom": "Si7", "which": "of the Si at and around the defect, the one with the largest initial-state shift, which is on or near a site of its own, 2.7 Å from the nearest part of the defect", "neighbours_in_r²SCAN": "4 O at 1.57 to 1.70 Å", "Bader_charge_in_r²SCAN_e": 3.22, "against": "the line of Si in the perfect crystal", "shift_eV": {"r²SCAN": 2.68, "HSE06": 2.72, "PBEsol": 2.61}, "agreement_between_methods": "The three methods agree on the sign. They span 0.11 eV, or 4% of their mean size.", "parts_in_r²SCAN_eV": {"initial_state": 2.84, "screening": -0.16}, "alignment_and_images_included_in_r²SCAN_eV": 1.54, "reference_sites_in_r²SCAN": [{"neighbours": "4 O at 1.61 to 1.62 Å", "Bader_charge_e": 3.23}]}], "structure_in_r²SCAN": {"shape": "One Pt lies between the sites, with 4 O at 2.00 to 2.20 Å.", "largest_force_eV_per_Å": 0.02, "triplet_above_the_closed_shell_at_this_structure_and_k_point_eV": 1.35, "nearest_and_most_shifted_atoms": {"columns": "atom, x, y and z (Å from the defect's middle), Bader charge (e), and initial-state shift (eV; O 1s, Pt 4f and Si 2p) from its own site in the perfect crystal, or for one of the defect's own atoms from its reference", "rows": ["Pt1 0.000 0.000 0.000 +0.91 +4.51", "O2 -1.754 0.901 -0.305 -1.43 +4.07", "O3 1.778 -1.000 0.203 -1.47 +3.55", "O4 -1.195 -0.623 1.629 -1.45 +3.87", "O5 0.399 1.504 -1.550 -1.49 +3.48", "Si6 -1.014 2.242 -1.024 +3.22 +2.68", "Si7 -2.578 0.014 0.873 +3.22 +2.84", "O8 1.960 1.225 1.547 -1.61 +1.82", "O9 0.691 -1.756 -2.078 -1.61 +2.00", "Si10 1.740 -2.262 -0.955 +3.23 +2.15", "Si11 2.884 0.048 0.967 +3.22 +1.99", "O12 -0.749 3.255 0.152 -1.61 +1.98", "Si13 -0.788 -1.992 2.574 +3.22 +2.10", "O14 -1.799 -2.423 -1.511 -1.61 +1.61", "Si15 -0.810 -1.946 -2.707 +3.23 +1.62", "O16 -0.754 -3.149 1.471 -1.61 +1.63"]}, "references": {"Pt_i(0)": "One Pt lies between the sites, with 2 O at 2.01 to 2.07 Å and 1 Si at 2.31 Å."}, "primitive_cell_Å": ["4.9192 0.0000 0.0000", "-2.4596 4.2602 0.0000", "0.0000 0.0000 5.4160"], "supercell_matrix": [[-2, 1, 0], [-2, -3, 0], [2, 1, 2]], "nearest_image_Å": 13}, "run_times": ["r²SCAN relaxation in VASP, with core levels and a triplet's single point, 2 runs (145 atoms): 688 to 1,579 s each on 16 vCPUs (AMD EPYC).", "r²SCAN relaxation of the perfect cell in VASP, with core levels and Bader charges (144 atoms): 271 s on 16 vCPUs (Intel Xeon).", "r²SCAN single point in VASP, and its Bader charges in critic2, 3 runs (144 to 145 atoms): 191 to 246 s each on 16 vCPUs (AMD EPYC).", "r²SCAN single points without a core hole and with each, in VASP, from a semilocal warm-up, 4 runs (144 to 145 atoms): 248 to 2,331 s each on 16 vCPUs (AMD EPYC, Intel Xeon).", "HSE06 single point without a core hole, in VASP, from a semilocal warm-up, 2 runs (144 to 145 atoms): 608 to 761 s each on 16 vCPUs (AMD EPYC).", "HSE06 single point with a core hole, in VASP, from a semilocal warm-up, 4 runs (144 to 145 atoms): 738 to 1,044 s each on 16 vCPUs (AMD EPYC, Intel Xeon).", "PBEsol single points without a core hole and with each, in VASP, from a semilocal warm-up, 3 runs (144 to 145 atoms): 152 to 871 s each on 16 vCPUs (AMD EPYC).", "PBEsol single point without a core hole, in VASP, from a semilocal warm-up (144 atoms): 74 s on 16 vCPUs (Intel Xeon)."]}